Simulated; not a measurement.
{"material": "amorphous Zn₀.₉Sr₀.₁O₁ on GaN", "family": "amorphous insulators on GaN and silicon carbide", "design": {"channel": "GaN", "host": "Zn", "guest": "Sr", "share": 0.1, "nitrogen": 0}, "what": "one periodic stack of amorphous Zn₀.₉Sr₀.₁O₁ and GaN(0001), with two interfaces", "formula": "Ga120Sr7Zn64H18N120O80", "method": "Quenched from the melt with the learned potential PET-MAD, and partly relaxed in r²SCAN with the channel's inner planes held. The barriers use this stack's line-up, HSE06 edges for the channel, and dielectric-dependent PBE0 edges for the vibrating glass. The channel is two mirrored halves, whose backs are capped with hydrogen and face each other across a gap.", "check_against_measurements": {"summary": "Barriers for holes were compared with 18 photoemission values from three groups, mostly of simple oxides on GaN. A change of insulator within one group's values was 0.63 eV off, against 1.03 eV for predicting no change, but among the metal oxides alone it was hardly better than predicting no change. Barriers for electrons failed the same check (1.6 eV off, no better than no change), and oxynitrides, the interface's own dipole and the other properties are unchecked.", "properties": {"barrier for holes": {"bar": "missed, with an error in a change of 0.63 eV, where 0.5 was allowed and predicting no change gives 1.03", "least_change_taken_as_resolved": "0.65 eV"}}, "failed": {"barrier for electrons": "an error in a change of 1.63 eV, against a bar of 0.50 and 1.60 for predicting no change"}}, "known_limit": "Against 12 measured cases on GaN and SiC, ten of this method's conduction edges were within about 0.8 eV, as often high as low. MgO's was about 3 eV too low, and that of an oxide of Al and Ti 1.5 eV too high. So a change in the barrier for electrons between insulators was no better than predicting none.", "caveats": ["By our own rule, a cell is partly crystallised if its cations' strongest Bragg peak is over half a perfect crystal's. Glassy ones have 0.15 to 0.4 of it, and some lie between.", "The hybrid's gaps of these glasses can miss those of real films by about 2 eV either way. Silica's is 9.9 eV against a measured 8.9 (Afanas'ev and Stesmans, 2000), and MgO's barriers on GaN are 2.3 eV for holes and 0.1 for electrons, against a measured 1.2 and 2.8 (Supardan and colleagues, 2019)."], "against_photoemission": "This very pair wasn't compared. In the check's ZnO on GaN, the barrier for holes is 0.71 eV below one group's measured value. This design may miss by another amount.", "quench_ps": 14.4, "partly_crystallised": false, "strongest_bragg_peak_of_the_cations": 0.415, "barriers_ev": {"electrons": -0.785, "holes": 0.849}, "r2scan_gap_at_one_k_point_ev": 1.754, "largest_force_left_ev_angstrom": 0.053, "structure_from_learned_potential": {"lattice_angstrom": [[9.567, 5.524, 0.0], [-9.567, 5.524, 0.0], [0.0, 0.0, 49.677]], "sites_fractional": [["Ga", 0.0019, 0.501, 0.5649], ["Ga", 0.1675, 0.832, 0.5647], ["Ga", 0.003, 0.0038, 0.5633], ["Ga", 0.1673, 0.3303, 0.5654], ["Ga", 0.3393, 0.6697, 0.5638], ["Ga", 0.3355, 0.1633, 0.5646], ["Ga", 0.5007, 0.4991, 0.5645], ["Ga", 0.6714, 0.8353, 0.5658], ["Ga", 0.5035, 0.0011, 0.5651], ["Ga", 0.6723, 0.3314, 0.5666], ["Ga", 0.8363, 0.6665, 0.5656], ["Ga", 0.8348, 0.1644, 0.5639], ["N", 0.1698, 0.6666, 0.552], ["N", 0.3349, 0.997, 0.5519], ["N", 0.1717, 0.1691, 0.5512], ["N", 0.3348, 0.4997, 0.5521], ["N", 0.506, 0.8347, 0.5518], ["N", 0.5046, 0.3331, 0.553], ["N", 0.6687, 0.6668, 0.5529], ["N", 0.8332, 0.9978, 0.5511], ["N", 0.6679, 0.1669, 0.5516], ["N", 0.8357, 0.5009, 0.5522], ["N", 0.0012, 0.8323, 0.552], ["N", 0.0027, 0.3338, 0.5522], ["Ga", 0.1669, 0.6666, 0.5126], ["Ga", 0.3336, 0.9995, 0.5127], ["Ga", 0.1676, 0.1675, 0.5124], ["Ga", 0.3332, 0.4996, 0.5127], ["Ga", 0.5013, 0.8339, 0.5127], ["Ga", 0.5011, 0.3332, 0.5132], ["Ga", 0.6672, 0.6671, 0.513], ["Ga", 0.8328, 0.9994, 0.5123], ["Ga", 0.6665, 0.167, 0.5127], ["Ga", 0.8333, 0.4999, 0.513], ["Ga", 0.0, 0.8328, 0.5127], ["Ga", 0.0007, 0.3335, 0.5128], ["N", 0.0, 0.5, 0.4996], ["N", 0.1667, 0.8333, 0.4996], ["N", 0.0, 0.0, 0.4996], ["N", 0.1667, 0.3333, 0.4996], ["N", 0.3333, 0.6667, 0.4996], ["N", 0.3333, 0.1667, 0.4996], ["N", 0.5, 0.5, 0.4996], ["N", 0.6667, 0.8333, 0.4996], ["N", 0.5, 0.0, 0.4996], ["N", 0.6667, 0.3333, 0.4996], ["N", 0.8333, 0.6667, 0.4996], ["N", 0.8333, 0.1667, 0.4996], ["Ga", 0.0, 0.5, 0.4602], ["Ga", 0.1667, 0.8333, 0.4602], ["Ga", 0.0, 0.0, 0.4602], ["Ga", 0.1667, 0.3333, 0.4602], ["Ga", 0.3333, 0.6667, 0.4602], ["Ga", 0.3333, 0.1667, 0.4602], ["Ga", 0.5, 0.5, 0.4602], ["Ga", 0.6667, 0.8333, 0.4602], ["Ga", 0.5, 0.0, 0.4602], ["Ga", 0.6667, 0.3333, 0.4602], ["Ga", 0.8333, 0.6667, 0.4602], ["Ga", 0.8333, 0.1667, 0.4602], ["N", 0.1667, 0.6667, 0.4474], ["N", 0.3333, 1.0, 0.4474], ["N", 0.1667, 0.1667, 0.4474], ["N", 0.3333, 0.5, 0.4474], ["N", 0.5, 0.8333, 0.4474], ["N", 0.5, 0.3333, 0.4474], ["N", 0.6667, 0.6667, 0.4474], ["N", 0.8333, 1.0, 0.4474], ["N", 0.6667, 0.1667, 0.4474], ["N", 0.8333, 0.5, 0.4474], ["N", 0.0, 0.8333, 0.4474], ["N", 1.0, 0.3333, 0.4474], ["Ga", 0.1667, 0.6667, 0.408], ["Ga", 0.3333, 1.0, 0.408], ["Ga", 0.1667, 0.1667, 0.408], ["Ga", 0.3333, 0.5, 0.408], ["Ga", 0.5, 0.8333, 0.408], ["Ga", 0.5, 0.3333, 0.408], ["Ga", 0.6667, 0.6667, 0.408], ["Ga", 0.8333, 1.0, 0.408], ["Ga", 0.6667, 0.1667, 0.408], ["Ga", 0.8333, 0.5, 0.408], ["Ga", 0.0, 0.8333, 0.408], ["Ga", 1.0, 0.3333, 0.408], ["N", 0.0, 0.5, 0.3951], ["N", 0.1667, 0.8333, 0.3951], ["N", 0.0, 0.0, 0.3951], ["N", 0.1667, 0.3333, 0.3951], ["N", 0.3333, 0.6667, 0.3951], ["N", 0.3333, 0.1667, 0.3951], ["N", 0.5, 0.5, 0.3951], ["N", 0.6667, 0.8333, 0.3951], ["N", 0.5, 0.0, 0.3951], ["N", 0.6667, 0.3333, 0.3951], ["N", 0.8333, 0.6667, 0.3951], ["N", 0.8333, 0.1667, 0.3951], ["Ga", 0.0, 0.5, 0.3557], ["Ga", 0.1667, 0.8333, 0.3557], ["Ga", 0.0, 0.0, 0.3557], ["Ga", 0.1667, 0.3333, 0.3557], ["Ga", 0.3333, 0.6667, 0.3557], ["Ga", 0.3333, 0.1667, 0.3557], ["Ga", 0.5, 0.5, 0.3557], ["Ga", 0.6667, 0.8333, 0.3557], ["Ga", 0.5, 0.0, 0.3557], ["Ga", 0.6667, 0.3333, 0.3557], ["Ga", 0.8333, 0.6667, 0.3557], ["Ga", 0.8333, 0.1667, 0.3557], ["N", 0.1667, 0.6667, 0.3428], ["N", 0.3333, 1.0, 0.3428], ["N", 0.1667, 0.1667, 0.3428], ["N", 0.3333, 0.5, 0.3428], ["N", 0.5, 0.8333, 0.3428], ["N", 0.5, 0.3333, 0.3428], ["N", 0.6667, 0.6667, 0.3428], ["N", 0.8333, 1.0, 0.3428], ["N", 0.6667, 0.1667, 0.3428], ["N", 0.8333, 0.5, 0.3428], ["N", 0.0, 0.8333, 0.3428], ["N", 1.0, 0.3333, 0.3428], ["H", 0.3333, 1.0, 0.3223], ["H", 0.1667, 0.1667, 0.3223], ["H", 0.3333, 0.5, 0.3223], ["H", 0.5, 0.8333, 0.3223], ["H", 0.6667, 0.6667, 0.3223], ["H", 0.6667, 0.1667, 0.3223], ["H", 0.8333, 0.5, 0.3223], ["H", 0.0, 0.8333, 0.3223], ["H", 1.0, 0.3333, 0.3223], ["Ga", 0.9994, 0.4995, 0.0004], ["Ga", 0.1667, 0.8333, 0.9998], ["Ga", 0.0023, 0.0006, 0.0002], ["Ga", 0.1659, 0.3315, 0.0006], ["Ga", 0.3323, 0.6663, 0.001], ["Ga", 0.3311, 0.1653, 0.9978], ["Ga", 0.5021, 0.4997, 0.9999], ["Ga", 0.6651, 0.829, 0.0022], ["Ga", 0.5009, 0.9992, 0.0002], ["Ga", 0.6647, 0.3276, 0.0], ["Ga", 0.8347, 0.6654, 0.9992], ["Ga", 0.8298, 0.162, 0.9997], ["N", 0.1653, 0.6661, 0.0129], ["N", 0.3328, 0.9998, 0.0123], ["N", 0.1677, 0.1665, 0.013], ["N", 0.3341, 0.4998, 0.0129], ["N", 0.4986, 0.8314, 0.0136], ["N", 0.4978, 0.3306, 0.0123], ["N", 0.6691, 0.6638, 0.0132], ["N", 0.8335, 0.9982, 0.0131], ["N", 0.6665, 0.1631, 0.0135], ["N", 0.8326, 0.4987, 0.0126], ["N", 0.9997, 0.8316, 0.0126], ["N", 0.9972, 0.3312, 0.0125], ["Ga", 0.1665, 0.6668, 0.0523], ["Ga", 0.3334, 0.0006, 0.0517], ["Ga", 0.1675, 0.1666, 0.0521], ["Ga", 0.3338, 0.5, 0.0522], ["Ga", 0.4997, 0.8335, 0.0526], ["Ga", 0.4993, 0.3325, 0.0517], ["Ga", 0.6672, 0.6658, 0.0524], ["Ga", 0.8339, 0.0004, 0.0523], ["Ga", 0.6669, 0.1662, 0.0524], ["Ga", 0.8331, 0.5, 0.052], ["Ga", 0.9998, 0.8329, 0.052], ["Ga", 0.9995, 0.3329, 0.0521], ["N", 0.0, 0.5, 0.0652], ["N", 0.1667, 0.8333, 0.0652], ["N", 0.0, 0.0, 0.0652], ["N", 0.1667, 0.3333, 0.0652], ["N", 0.3333, 0.6667, 0.0652], ["N", 0.3333, 0.1667, 0.0652], ["N", 0.5, 0.5, 0.0652], ["N", 0.6667, 0.8333, 0.0652], ["N", 0.5, 0.0, 0.0652], ["N", 0.6667, 0.3333, 0.0652], ["N", 0.8333, 0.6667, 0.0652], ["N", 0.8333, 0.1667, 0.0652], ["Ga", 0.0, 0.5, 0.1046], ["Ga", 0.1667, 0.8333, 0.1046], ["Ga", 0.0, 0.0, 0.1046], ["Ga", 0.1667, 0.3333, 0.1046], ["Ga", 0.3333, 0.6667, 0.1046], ["Ga", 0.3333, 0.1667, 0.1046], ["Ga", 0.5, 0.5, 0.1046], ["Ga", 0.6667, 0.8333, 0.1046], ["Ga", 0.5, 0.0, 0.1046], ["Ga", 0.6667, 0.3333, 0.1046], ["Ga", 0.8333, 0.6667, 0.1046], ["Ga", 0.8333, 0.1667, 0.1046], ["N", 0.1667, 0.6667, 0.1174], ["N", 0.3333, 1.0, 0.1174], ["N", 0.1667, 0.1667, 0.1174], ["N", 0.3333, 0.5, 0.1174], ["N", 0.5, 0.8333, 0.1174], ["N", 0.5, 0.3333, 0.1174], ["N", 0.6667, 0.6667, 0.1174], ["N", 0.8333, 1.0, 0.1174], ["N", 0.6667, 0.1667, 0.1174], ["N", 0.8333, 0.5, 0.1174], ["N", 0.0, 0.8333, 0.1174], ["N", 1.0, 0.3333, 0.1174], ["Ga", 0.1667, 0.6667, 0.1568], ["Ga", 0.3333, 1.0, 0.1568], ["Ga", 0.1667, 0.1667, 0.1568], ["Ga", 0.3333, 0.5, 0.1568], ["Ga", 0.5, 0.8333, 0.1568], ["Ga", 0.5, 0.3333, 0.1568], ["Ga", 0.6667, 0.6667, 0.1568], ["Ga", 0.8333, 1.0, 0.1568], ["Ga", 0.6667, 0.1667, 0.1568], ["Ga", 0.8333, 0.5, 0.1568], ["Ga", 0.0, 0.8333, 0.1568], ["Ga", 1.0, 0.3333, 0.1568], ["N", 0.0, 0.5, 0.1697], ["N", 0.1667, 0.8333, 0.1697], ["N", 0.0, 0.0, 0.1697], ["N", 0.1667, 0.3333, 0.1697], ["N", 0.3333, 0.6667, 0.1697], ["N", 0.3333, 0.1667, 0.1697], ["N", 0.5, 0.5, 0.1697], ["N", 0.6667, 0.8333, 0.1697], ["N", 0.5, 0.0, 0.1697], ["N", 0.6667, 0.3333, 0.1697], ["N", 0.8333, 0.6667, 0.1697], ["N", 0.8333, 0.1667, 0.1697], ["Ga", 0.0, 0.5, 0.2091], ["Ga", 0.1667, 0.8333, 0.2091], ["Ga", 0.0, 0.0, 0.2091], ["Ga", 0.1667, 0.3333, 0.2091], ["Ga", 0.3333, 0.6667, 0.2091], ["Ga", 0.3333, 0.1667, 0.2091], ["Ga", 0.5, 0.5, 0.2091], ["Ga", 0.6667, 0.8333, 0.2091], ["Ga", 0.5, 0.0, 0.2091], ["Ga", 0.6667, 0.3333, 0.2091], ["Ga", 0.8333, 0.6667, 0.2091], ["Ga", 0.8333, 0.1667, 0.2091], ["N", 0.1667, 0.6667, 0.222], ["N", 0.3333, 1.0, 0.222], ["N", 0.1667, 0.1667, 0.222], ["N", 0.3333, 0.5, 0.222], ["N", 0.5, 0.8333, 0.222], ["N", 0.5, 0.3333, 0.222], ["N", 0.6667, 0.6667, 0.222], ["N", 0.8333, 1.0, 0.222], ["N", 0.6667, 0.1667, 0.222], ["N", 0.8333, 0.5, 0.222], ["N", 0.0, 0.8333, 0.222], ["N", 1.0, 0.3333, 0.222], ["H", 0.3333, 1.0, 0.2425], ["H", 0.1667, 0.1667, 0.2425], ["H", 0.3333, 0.5, 0.2425], ["H", 0.5, 0.8333, 0.2425], ["H", 0.6667, 0.6667, 0.2425], ["H", 0.6667, 0.1667, 0.2425], ["H", 0.8333, 0.5, 0.2425], ["H", 0.0, 0.8333, 0.2425], ["H", 1.0, 0.3333, 0.2425], ["Zn", 0.606, 0.958, 0.7304], ["Zn", 0.2924, 0.6434, 0.6729], ["O", 0.7644, 0.2824, 0.7948], ["Sr", 0.6548, 0.6467, 0.8277], ["O", 0.9395, 0.2666, 0.6501], ["Zn", 0.9658, 0.1203, 0.7345], ["Zn", 0.8195, 0.3328, 0.7248], ["Zn", 0.526, 0.8617, 0.6699], ["Zn", 0.8276, 0.9808, 0.9497], ["Zn", 0.33, 0.3738, 0.7306], ["Zn", 0.18, 0.5191, 0.6144], ["O", 0.4127, 0.0149, 0.9109], ["O", 0.4993, 0.6825, 0.6589], ["O", 0.164, 0.8313, 0.9617], ["O", 0.7393, 0.3932, 0.9133], ["O", 0.769, 0.9448, 0.7363], ["O", 0.6996, 0.3454, 0.6036], ["O", 0.9524, 0.0343, 0.694], ["Zn", 0.8155, 0.0087, 0.8466], ["Zn", 0.162, 0.0044, 0.7361], ["Zn", 0.9943, 0.3313, 0.9492], ["Zn", 0.0386, 0.6588, 0.7825], ["Zn", 0.9105, 0.2624, 0.7785], ["Zn", 0.1525, 0.4928, 0.8977], ["O", 0.3395, 0.5411, 0.7449], ["O", 0.9423, 0.1023, 0.7764], ["Zn", 0.506, 0.6685, 0.6194], ["Sr", 0.0113, 0.6861, 0.7083], ["O", 0.3225, 0.1554, 0.9606], ["Zn", 0.7277, 0.4064, 0.7738], ["Sr", 0.672, 0.1466, 0.9251], ["Sr", 0.2344, 0.2444, 0.8478], ["O", 0.4428, 0.8587, 0.7052], ["Zn", 0.0046, 0.6918, 0.6249], ["Zn", 0.2776, 0.8488, 0.8345], ["O", 0.7585, 0.8243, 0.8625], ["Zn", 0.0122, 0.4494, 0.6707], ["O", 0.5051, 0.9901, 0.6019], ["Zn", 0.4138, 0.9504, 0.7766], ["O", 0.387, 0.7718, 0.856], ["O", 0.8005, 0.1853, 0.8501], ["Zn", 0.0009, 0.8435, 0.9437], ["Zn", 0.3826, 0.2136, 0.7756], ["O", 0.5955, 0.4506, 0.654], ["Zn", 0.7677, 0.9283, 0.7776], ["Zn", 0.381, 0.8341, 0.8933], ["Zn", 0.4197, 0.2875, 0.6725], ["Zn", 0.3386, 0.8482, 0.6179], ["O", 0.9076, 0.6174, 0.8664], ["O", 0.241, 0.2112, 0.6531], ["O", 0.0844, 0.9143, 0.9079], ["O", 0.3503, 0.68, 0.6017], ["O", 0.1906, 0.4835, 0.6515], ["O", 0.83, 0.1585, 0.6003], ["Zn", 0.8387, 0.7109, 0.7659], ["O", 0.6213, 0.5809, 0.9059], ["O", 0.4393, 0.4924, 0.8516], ["O", 0.8406, 0.6631, 0.9605], ["Zn", 0.3276, 0.7214, 0.7324], ["O", 0.4164, 0.6476, 0.8075], ["O", 0.0031, 0.5046, 0.9619], ["O", 0.8317, 0.6671, 0.6038], ["O", 0.013, 0.8826, 0.6435], ["O", 0.8494, 0.5898, 0.7934], ["O", 0.4803, 0.84, 0.7599], ["Zn", 0.4901, 0.667, 0.7701], ["Zn", 0.3375, 0.9972, 0.9472], ["O", 0.9629, 0.2998, 0.738], ["Zn", 0.4907, 0.1685, 0.7281], ["Zn", 0.8348, 0.8456, 0.7143], ["O", 0.4995, 0.4988, 0.603], ["O", 0.6714, 0.3177, 0.9639], ["O", 0.8155, 0.4979, 0.7386], ["O", 0.1871, 0.3473, 0.6028], ["Zn", 0.6792, 0.6739, 0.9439], ["O", 0.3289, 0.1531, 0.6016], ["O", 0.2078, 0.9202, 0.8602], ["O", 0.5423, 0.3343, 0.7541], ["O", 0.3279, 0.6694, 0.9629], ["Zn", 0.5055, 0.8362, 0.8232], ["O", 0.6748, 0.0369, 0.659], ["Zn", 0.2902, 0.0502, 0.889], ["O", 0.5075, 0.5145, 0.9626], ["Zn", 0.2285, 0.58, 0.794], ["O", 0.9899, 0.3036, 0.9112], ["O", 0.165, 0.3416, 0.9636], ["O", 0.2806, 0.2254, 0.8026], ["O", 0.1284, 0.4331, 0.8591], ["Zn", 0.6725, 0.0129, 0.6178], ["O", 0.4607, 0.9888, 0.8135], ["O", 0.1516, 0.6821, 0.814], ["O", 0.4648, 0.1513, 0.6874], ["O", 0.1825, 0.6818, 0.9056], ["Sr", 0.9457, 0.4645, 0.8351], ["O", 0.0086, 0.5078, 0.6026], ["O", 0.9731, 0.8377, 0.7415], ["O", 0.4702, 0.4234, 0.7035], ["O", 0.5481, 0.8553, 0.9109], ["Zn", 0.6492, 0.7765, 0.8952], ["O", 0.1728, 0.941, 0.6995], ["Zn", 0.9344, 0.918, 0.8865], ["O", 0.0051, 0.0153, 0.5994], ["O", 0.3353, 0.8263, 0.6562], ["O", 0.8068, 0.3603, 0.6859], ["Zn", 0.5767, 0.59, 0.6781], ["Zn", 0.0939, 0.0123, 0.6729], ["O", 0.4999, 0.9912, 0.9632], ["Zn", 0.8255, 0.4815, 0.9471], ["Zn", 0.1311, 0.474, 0.7387], ["Zn", 0.1187, 0.2836, 0.6424], ["Sr", 0.1456, 0.1806, 0.9268], ["Zn", 0.0779, 0.7607, 0.8829], ["Zn", 0.1583, 0.0045, 0.6167], ["Zn", 0.8614, 0.8543, 0.6176], ["Zn", 0.8649, 0.1005, 0.671], ["Zn", 0.859, 0.3254, 0.6173], ["Zn", 0.6498, 0.1728, 0.6813], ["O", 0.8352, 0.1523, 0.9618], ["O", 0.8182, 0.8627, 0.9202], ["Zn", 0.5009, 0.8287, 0.9482], ["Zn", 0.7676, 0.5451, 0.8917], ["Zn", 0.1664, 0.6719, 0.9447], ["O", 0.1655, 0.8293, 0.6026], ["O", 0.2999, 0.4653, 0.9125], ["O", 0.1576, 0.5727, 0.7027], ["O", 0.1586, 0.652, 0.7563], ["Zn", 0.7736, 0.4963, 0.6675], ["Zn", 0.6461, 0.4846, 0.7238], ["Zn", 0.3206, 0.5745, 0.8477], ["Zn", 0.3411, 0.3169, 0.616], ["O", 0.0025, 0.9996, 0.9632], ["O", 0.7492, 0.6576, 0.6993], ["Zn", 0.9605, 0.2481, 0.8742], ["Zn", 0.139, 0.2336, 0.7833], ["Zn", 0.6644, 0.4876, 0.6164], ["O", 0.9658, 0.5962, 0.6585], ["O", 0.3379, 0.2424, 0.8931], ["O", 0.1819, 0.1944, 0.742], ["O", 0.7, 0.9505, 0.8135], ["Zn", 0.3366, 0.5058, 0.9495], ["Sr", 0.5097, 0.3351, 0.9337], ["Zn", 0.4326, 0.4597, 0.8889], ["O", 0.681, 0.7201, 0.7783], ["Zn", 0.6709, 0.1229, 0.819], ["O", 0.0999, 0.3866, 0.7918], ["O", 0.6528, 0.1473, 0.7232], ["O", 0.9993, 0.0951, 0.8672], ["Zn", 0.3356, 0.945, 0.6855], ["O", 0.3438, 0.0442, 0.7543], ["O", 0.6782, 0.8354, 0.6049], ["O", 0.6585, 0.8201, 0.965]]}, "structure_after_r2scan": {"lattice_angstrom": [[9.567, 5.524, 0.0], [-9.567, 5.524, 0.0], [0.0, 0.0, 49.677]], "sites_fractional": [["Ga", 0.9994, 0.5023, 0.5648], ["Ga", 0.165, 0.8332, 0.5647], ["Ga", 0.001, 0.0048, 0.5631], ["Ga", 0.1652, 0.3317, 0.5654], ["Ga", 0.3373, 0.6711, 0.5637], ["Ga", 0.3337, 0.1644, 0.5649], ["Ga", 0.4985, 0.5005, 0.5646], ["Ga", 0.6694, 0.8365, 0.5658], ["Ga", 0.5016, 0.0024, 0.565], ["Ga", 0.6699, 0.3328, 0.5665], ["Ga", 0.8341, 0.6676, 0.5657], ["Ga", 0.8334, 0.1659, 0.5642], ["N", 0.1679, 0.6679, 0.552], ["N", 0.333, 0.9983, 0.552], ["N", 0.1703, 0.1705, 0.5512], ["N", 0.3329, 0.5009, 0.5521], ["N", 0.5043, 0.836, 0.5519], ["N", 0.5024, 0.3343, 0.5531], ["N", 0.6669, 0.6681, 0.5529], ["N", 0.8313, 0.9994, 0.5511], ["N", 0.6666, 0.1683, 0.5518], ["N", 0.8335, 0.502, 0.5522], ["N", 0.9991, 0.8332, 0.5519], ["N", 0.0009, 0.3351, 0.5522], ["Ga", 0.1666, 0.6668, 0.5126], ["Ga", 0.3334, 0.9998, 0.5127], ["Ga", 0.1676, 0.1677, 0.5124], ["Ga", 0.333, 0.4997, 0.5127], ["Ga", 0.5013, 0.8342, 0.5127], ["Ga", 0.5008, 0.3333, 0.5132], ["Ga", 0.6671, 0.6673, 0.5131], ["Ga", 0.8324, 0.9997, 0.5123], ["Ga", 0.6665, 0.1672, 0.5128], ["Ga", 0.8331, 0.5002, 0.5129], ["Ga", 0.9997, 0.8328, 0.5127], ["Ga", 0.0004, 0.3336, 0.5128], ["N", 0.0, 0.5, 0.4996], ["N", 0.1667, 0.8333, 0.4996], ["N", 0.0, 0.0, 0.4996], ["N", 0.1667, 0.3333, 0.4996], ["N", 0.3333, 0.6667, 0.4996], ["N", 0.3333, 0.1667, 0.4996], ["N", 0.5, 0.5, 0.4996], ["N", 0.6667, 0.8333, 0.4996], ["N", 0.5, 0.0, 0.4996], ["N", 0.6667, 0.3333, 0.4996], ["N", 0.8333, 0.6667, 0.4996], ["N", 0.8333, 0.1667, 0.4996], ["Ga", 0.0, 0.5, 0.4602], ["Ga", 0.1667, 0.8333, 0.4602], ["Ga", 0.0, 0.0, 0.4602], ["Ga", 0.1667, 0.3333, 0.4602], ["Ga", 0.3333, 0.6667, 0.4602], ["Ga", 0.3333, 0.1667, 0.4602], ["Ga", 0.5, 0.5, 0.4602], ["Ga", 0.6667, 0.8333, 0.4602], ["Ga", 0.5, 0.0, 0.4602], ["Ga", 0.6667, 0.3333, 0.4602], ["Ga", 0.8333, 0.6667, 0.4602], ["Ga", 0.8333, 0.1667, 0.4602], ["N", 0.1667, 0.6667, 0.4474], ["N", 0.3333, 1.0, 0.4474], ["N", 0.1667, 0.1667, 0.4474], ["N", 0.3333, 0.5, 0.4474], ["N", 0.5, 0.8333, 0.4474], ["N", 0.5, 0.3333, 0.4474], ["N", 0.6667, 0.6667, 0.4474], ["N", 0.8333, 1.0, 0.4474], ["N", 0.6667, 0.1667, 0.4474], ["N", 0.8333, 0.5, 0.4474], ["N", 0.0, 0.8333, 0.4474], ["N", 1.0, 0.3333, 0.4474], ["Ga", 0.1667, 0.6667, 0.408], ["Ga", 0.3333, 1.0, 0.408], ["Ga", 0.1667, 0.1667, 0.408], ["Ga", 0.3333, 0.5, 0.408], ["Ga", 0.5, 0.8333, 0.408], ["Ga", 0.5, 0.3333, 0.408], ["Ga", 0.6667, 0.6667, 0.408], ["Ga", 0.8333, 1.0, 0.408], ["Ga", 0.6667, 0.1667, 0.408], ["Ga", 0.8333, 0.5, 0.408], ["Ga", 0.0, 0.8333, 0.408], ["Ga", 1.0, 0.3333, 0.408], ["N", 0.0, 0.5, 0.3951], ["N", 0.1667, 0.8333, 0.3951], ["N", 0.0, 0.0, 0.3951], ["N", 0.1667, 0.3333, 0.3951], ["N", 0.3333, 0.6667, 0.3951], ["N", 0.3333, 0.1667, 0.3951], ["N", 0.5, 0.5, 0.3951], ["N", 0.6667, 0.8333, 0.3951], ["N", 0.5, 0.0, 0.3951], ["N", 0.6667, 0.3333, 0.3951], ["N", 0.8333, 0.6667, 0.3951], ["N", 0.8333, 0.1667, 0.3951], ["Ga", 0.0, 0.5, 0.3557], ["Ga", 0.1667, 0.8333, 0.3557], ["Ga", 0.0, 0.0, 0.3557], ["Ga", 0.1667, 0.3333, 0.3557], ["Ga", 0.3333, 0.6667, 0.3557], ["Ga", 0.3333, 0.1667, 0.3557], ["Ga", 0.5, 0.5, 0.3557], ["Ga", 0.6667, 0.8333, 0.3557], ["Ga", 0.5, 0.0, 0.3557], ["Ga", 0.6667, 0.3333, 0.3557], ["Ga", 0.8333, 0.6667, 0.3557], ["Ga", 0.8333, 0.1667, 0.3557], ["N", 0.1667, 0.6667, 0.3428], ["N", 0.3333, 1.0, 0.3428], ["N", 0.1667, 0.1667, 0.3428], ["N", 0.3333, 0.5, 0.3428], ["N", 0.5, 0.8333, 0.3428], ["N", 0.5, 0.3333, 0.3428], ["N", 0.6667, 0.6667, 0.3428], ["N", 0.8333, 1.0, 0.3428], ["N", 0.6667, 0.1667, 0.3428], ["N", 0.8333, 0.5, 0.3428], ["N", 0.0, 0.8333, 0.3428], ["N", 1.0, 0.3333, 0.3428], ["H", 0.3333, 1.0, 0.3223], ["H", 0.1667, 0.1667, 0.3223], ["H", 0.3333, 0.5, 0.3223], ["H", 0.5, 0.8333, 0.3223], ["H", 0.6667, 0.6667, 0.3223], ["H", 0.6667, 0.1667, 0.3223], ["H", 0.8333, 0.5, 0.3223], ["H", 0.0, 0.8333, 0.3223], ["H", 1.0, 0.3333, 0.3223], ["Ga", 0.9992, 0.5002, 0.0003], ["Ga", 0.1662, 0.8341, 0.9996], ["Ga", 0.0021, 0.0014, 0.0001], ["Ga", 0.1659, 0.3323, 0.0004], ["Ga", 0.3321, 0.6671, 0.0008], ["Ga", 0.331, 0.1661, 0.9978], ["Ga", 0.5016, 0.5003, 0.9999], ["Ga", 0.6649, 0.8298, 0.0021], ["Ga", 0.5008, 0.0001, 0.0001], ["Ga", 0.6646, 0.3283, 0.9999], ["Ga", 0.8345, 0.6662, 0.9992], ["Ga", 0.8298, 0.1628, 0.9996], ["N", 0.1652, 0.6669, 0.0127], ["N", 0.3327, 0.0004, 0.0123], ["N", 0.1677, 0.1674, 0.0129], ["N", 0.3339, 0.5006, 0.0128], ["N", 0.4985, 0.8322, 0.0135], ["N", 0.498, 0.3315, 0.0122], ["N", 0.6689, 0.6644, 0.0131], ["N", 0.8334, 0.999, 0.013], ["N", 0.6666, 0.164, 0.0134], ["N", 0.8326, 0.4996, 0.0125], ["N", 0.9996, 0.8325, 0.0125], ["N", 0.9972, 0.3321, 0.0124], ["Ga", 0.1664, 0.667, 0.0522], ["Ga", 0.3333, 0.0006, 0.0517], ["Ga", 0.1675, 0.1668, 0.052], ["Ga", 0.3337, 0.5, 0.0521], ["Ga", 0.4996, 0.8336, 0.0525], ["Ga", 0.4992, 0.3326, 0.0516], ["Ga", 0.6672, 0.6659, 0.0523], ["Ga", 0.8339, 0.0005, 0.0523], ["Ga", 0.6668, 0.1663, 0.0523], ["Ga", 0.833, 0.5001, 0.0519], ["Ga", 0.9998, 0.8331, 0.052], ["Ga", 0.9994, 0.333, 0.052], ["N", 0.0, 0.5, 0.0652], ["N", 0.1667, 0.8333, 0.0652], ["N", 0.0, 0.0, 0.0652], ["N", 0.1667, 0.3333, 0.0652], ["N", 0.3333, 0.6667, 0.0652], ["N", 0.3333, 0.1667, 0.0652], ["N", 0.5, 0.5, 0.0652], ["N", 0.6667, 0.8333, 0.0652], ["N", 0.5, 0.0, 0.0652], ["N", 0.6667, 0.3333, 0.0652], ["N", 0.8333, 0.6667, 0.0652], ["N", 0.8333, 0.1667, 0.0652], ["Ga", 0.0, 0.5, 0.1046], ["Ga", 0.1667, 0.8333, 0.1046], ["Ga", 0.0, 0.0, 0.1046], ["Ga", 0.1667, 0.3333, 0.1046], ["Ga", 0.3333, 0.6667, 0.1046], ["Ga", 0.3333, 0.1667, 0.1046], ["Ga", 0.5, 0.5, 0.1046], ["Ga", 0.6667, 0.8333, 0.1046], ["Ga", 0.5, 0.0, 0.1046], ["Ga", 0.6667, 0.3333, 0.1046], ["Ga", 0.8333, 0.6667, 0.1046], ["Ga", 0.8333, 0.1667, 0.1046], ["N", 0.1667, 0.6667, 0.1174], ["N", 0.3333, 1.0, 0.1174], ["N", 0.1667, 0.1667, 0.1174], ["N", 0.3333, 0.5, 0.1174], ["N", 0.5, 0.8333, 0.1174], ["N", 0.5, 0.3333, 0.1174], ["N", 0.6667, 0.6667, 0.1174], ["N", 0.8333, 1.0, 0.1174], ["N", 0.6667, 0.1667, 0.1174], ["N", 0.8333, 0.5, 0.1174], ["N", 0.0, 0.8333, 0.1174], ["N", 1.0, 0.3333, 0.1174], ["Ga", 0.1667, 0.6667, 0.1568], ["Ga", 0.3333, 1.0, 0.1568], ["Ga", 0.1667, 0.1667, 0.1568], ["Ga", 0.3333, 0.5, 0.1568], ["Ga", 0.5, 0.8333, 0.1568], ["Ga", 0.5, 0.3333, 0.1568], ["Ga", 0.6667, 0.6667, 0.1568], ["Ga", 0.8333, 1.0, 0.1568], ["Ga", 0.6667, 0.1667, 0.1568], ["Ga", 0.8333, 0.5, 0.1568], ["Ga", 0.0, 0.8333, 0.1568], ["Ga", 1.0, 0.3333, 0.1568], ["N", 0.0, 0.5, 0.1697], ["N", 0.1667, 0.8333, 0.1697], ["N", 0.0, 0.0, 0.1697], ["N", 0.1667, 0.3333, 0.1697], ["N", 0.3333, 0.6667, 0.1697], ["N", 0.3333, 0.1667, 0.1697], ["N", 0.5, 0.5, 0.1697], ["N", 0.6667, 0.8333, 0.1697], ["N", 0.5, 0.0, 0.1697], ["N", 0.6667, 0.3333, 0.1697], ["N", 0.8333, 0.6667, 0.1697], ["N", 0.8333, 0.1667, 0.1697], ["Ga", 0.0, 0.5, 0.2091], ["Ga", 0.1667, 0.8333, 0.2091], ["Ga", 0.0, 0.0, 0.2091], ["Ga", 0.1667, 0.3333, 0.2091], ["Ga", 0.3333, 0.6667, 0.2091], ["Ga", 0.3333, 0.1667, 0.2091], ["Ga", 0.5, 0.5, 0.2091], ["Ga", 0.6667, 0.8333, 0.2091], ["Ga", 0.5, 0.0, 0.2091], ["Ga", 0.6667, 0.3333, 0.2091], ["Ga", 0.8333, 0.6667, 0.2091], ["Ga", 0.8333, 0.1667, 0.2091], ["N", 0.1667, 0.6667, 0.222], ["N", 0.3333, 1.0, 0.222], ["N", 0.1667, 0.1667, 0.222], ["N", 0.3333, 0.5, 0.222], ["N", 0.5, 0.8333, 0.222], ["N", 0.5, 0.3333, 0.222], ["N", 0.6667, 0.6667, 0.222], ["N", 0.8333, 1.0, 0.222], ["N", 0.6667, 0.1667, 0.222], ["N", 0.8333, 0.5, 0.222], ["N", 0.0, 0.8333, 0.222], ["N", 1.0, 0.3333, 0.222], ["H", 0.3333, 1.0, 0.2425], ["H", 0.1667, 0.1667, 0.2425], ["H", 0.3333, 0.5, 0.2425], ["H", 0.5, 0.8333, 0.2425], ["H", 0.6667, 0.6667, 0.2425], ["H", 0.6667, 0.1667, 0.2425], ["H", 0.8333, 0.5, 0.2425], ["H", 0.0, 0.8333, 0.2425], ["H", 1.0, 0.3333, 0.2425], ["Zn", 0.5962, 0.968, 0.7304], ["Zn", 0.283, 0.6489, 0.6727], ["O", 0.7609, 0.2935, 0.7957], ["Sr", 0.656, 0.6545, 0.8263], ["O", 0.9321, 0.2745, 0.6509], ["Zn", 0.953, 0.1293, 0.7326], ["Zn", 0.8094, 0.3462, 0.7243], ["Zn", 0.5181, 0.8709, 0.6698], ["Zn", 0.8269, 0.9828, 0.9494], ["Zn", 0.3144, 0.3879, 0.7289], ["Zn", 0.1754, 0.523, 0.6138], ["O", 0.4124, 0.0187, 0.9108], ["O", 0.4904, 0.6912, 0.6588], ["O", 0.1623, 0.8328, 0.9616], ["O", 0.7402, 0.3971, 0.913], ["O", 0.7577, 0.9512, 0.7354], ["O", 0.6934, 0.3474, 0.6037], ["O", 0.9442, 0.0413, 0.6937], ["Zn", 0.8132, 0.014, 0.846], ["Zn", 0.1529, 0.0142, 0.7358], ["Zn", 0.9947, 0.3333, 0.9488], ["Zn", 0.0407, 0.6693, 0.7823], ["Zn", 0.8964, 0.2683, 0.7766], ["Zn", 0.15, 0.4962, 0.8972], ["O", 0.3349, 0.5565, 0.7446], ["O", 0.9325, 0.113, 0.7757], ["Zn", 0.5009, 0.6716, 0.6194], ["Sr", 0.0129, 0.6975, 0.7094], ["O", 0.3231, 0.1574, 0.9606], ["Zn", 0.7232, 0.4154, 0.7741], ["Sr", 0.6729, 0.1501, 0.9249], ["Sr", 0.2337, 0.2463, 0.8477], ["O", 0.4351, 0.8695, 0.7051], ["Zn", 0.0008, 0.6971, 0.6251], ["Zn", 0.276, 0.8546, 0.8345], ["O", 0.7569, 0.8294, 0.862], ["Zn", 0.005, 0.4576, 0.6711], ["O", 0.5013, 0.9934, 0.6019], ["Zn", 0.4014, 0.9584, 0.7763], ["O", 0.3857, 0.7778, 0.8559], ["O", 0.7982, 0.1913, 0.8498], ["Zn", 0.9993, 0.8458, 0.9433], ["Zn", 0.3755, 0.2298, 0.7749], ["O", 0.5901, 0.4601, 0.6542], ["Zn", 0.765, 0.9329, 0.7763], ["Zn", 0.3818, 0.8392, 0.8933], ["Zn", 0.4149, 0.2969, 0.6721], ["Zn", 0.3335, 0.8515, 0.6175], ["O", 0.9077, 0.6255, 0.8666], ["O", 0.2345, 0.2188, 0.6531], ["O", 0.0832, 0.9197, 0.9076], ["O", 0.3465, 0.6836, 0.6016], ["O", 0.1843, 0.4896, 0.651], ["O", 0.8274, 0.163, 0.6007], ["Zn", 0.8337, 0.7078, 0.7643], ["O", 0.6198, 0.5834, 0.9063], ["O", 0.4404, 0.4957, 0.8515], ["O", 0.8397, 0.665, 0.9605], ["Zn", 0.3177, 0.729, 0.7315], ["O", 0.4213, 0.6539, 0.8078], ["O", 0.0027, 0.506, 0.9618], ["O", 0.8278, 0.6697, 0.604], ["O", 0.0065, 0.8892, 0.6438], ["O", 0.8503, 0.5987, 0.7943], ["O", 0.4693, 0.8483, 0.7599], ["Zn", 0.4881, 0.6801, 0.7691], ["Zn", 0.3365, 0.9981, 0.9471], ["O", 0.9499, 0.3078, 0.7365], ["Zn", 0.4797, 0.175, 0.7279], ["Zn", 0.8263, 0.8517, 0.7138], ["O", 0.4946, 0.5016, 0.6031], ["O", 0.6718, 0.3199, 0.9637], ["O", 0.8065, 0.5137, 0.7392], ["O", 0.1813, 0.3495, 0.6028], ["Zn", 0.6779, 0.6759, 0.9439], ["O", 0.3246, 0.1561, 0.6019], ["O", 0.2044, 0.9267, 0.8597], ["O", 0.5386, 0.3436, 0.7544], ["O", 0.3269, 0.6711, 0.9628], ["Zn", 0.5037, 0.8436, 0.8226], ["O", 0.6672, 0.0463, 0.6591], ["Zn", 0.2889, 0.0535, 0.8891], ["O", 0.506, 0.5146, 0.9625], ["Zn", 0.2316, 0.5786, 0.7978], ["O", 0.9902, 0.3066, 0.9107], ["O", 0.1651, 0.3435, 0.9634], ["O", 0.2677, 0.2367, 0.8015], ["O", 0.1274, 0.4398, 0.858], ["Zn", 0.6686, 0.0175, 0.6179], ["O", 0.4559, 0.994, 0.8133], ["O", 0.1531, 0.6867, 0.8134], ["O", 0.4572, 0.1604, 0.6873], ["O", 0.1812, 0.6857, 0.9054], ["Sr", 0.9382, 0.4737, 0.8349], ["O", 0.0031, 0.5104, 0.6025], ["O", 0.9635, 0.8504, 0.7411], ["O", 0.4595, 0.4311, 0.7034], ["O", 0.5469, 0.8569, 0.9108], ["Zn", 0.6491, 0.7793, 0.895], ["O", 0.168, 0.9517, 0.6995], ["Zn", 0.9328, 0.922, 0.8857], ["O", 0.0004, 0.0166, 0.5991], ["O", 0.3274, 0.8329, 0.656], ["O", 0.7962, 0.3737, 0.686], ["Zn", 0.5645, 0.5963, 0.6779], ["Zn", 0.0889, 0.0215, 0.6728], ["O", 0.4991, 0.9927, 0.9631], ["Zn", 0.8256, 0.4841, 0.9469], ["Zn", 0.1189, 0.4855, 0.7417], ["Zn", 0.1114, 0.2905, 0.6426], ["Sr", 0.1456, 0.1826, 0.9266], ["Zn", 0.0787, 0.7665, 0.8831], ["Zn", 0.1529, 0.0082, 0.6168], ["Zn", 0.8562, 0.8575, 0.6176], ["Zn", 0.8552, 0.1071, 0.6712], ["Zn", 0.8529, 0.3296, 0.6176], ["Zn", 0.6429, 0.1848, 0.6811], ["O", 0.8351, 0.1544, 0.9616], ["O", 0.8183, 0.8658, 0.9199], ["Zn", 0.5005, 0.8303, 0.9481], ["Zn", 0.7676, 0.5507, 0.892], ["Zn", 0.1656, 0.674, 0.9445], ["O", 0.1606, 0.8328, 0.6026], ["O", 0.2995, 0.472, 0.912], ["O", 0.1504, 0.5732, 0.7025], ["O", 0.14, 0.6754, 0.7515], ["Zn", 0.7713, 0.5195, 0.669], ["Zn", 0.6335, 0.4924, 0.724], ["Zn", 0.3258, 0.5815, 0.8495], ["Zn", 0.335, 0.3199, 0.616], ["O", 0.0015, 0.0013, 0.9632], ["O", 0.7396, 0.6628, 0.6986], ["Zn", 0.9599, 0.2535, 0.8734], ["Zn", 0.1298, 0.2421, 0.7803], ["Zn", 0.6595, 0.4901, 0.6168], ["O", 0.9631, 0.6075, 0.6592], ["O", 0.3376, 0.2463, 0.8933], ["O", 0.1713, 0.2057, 0.7403], ["O", 0.6979, 0.9568, 0.8128], ["Zn", 0.3364, 0.5083, 0.9491], ["Sr", 0.5091, 0.3361, 0.9334], ["Zn", 0.4332, 0.4629, 0.8889], ["O", 0.6783, 0.7256, 0.7769], ["Zn", 0.6681, 0.128, 0.8187], ["O", 0.0972, 0.4064, 0.7843], ["O", 0.6441, 0.1582, 0.7236], ["O", 0.9971, 0.0996, 0.8663], ["Zn", 0.3288, 0.9548, 0.6847], ["O", 0.3334, 0.0558, 0.7546], ["O", 0.674, 0.8386, 0.6051], ["O", 0.6582, 0.8218, 0.9649]]}, "definitions": "The barrier for holes is the channel's valence edge less the insulator's, and that for electrons is the insulator's conduction edge less the channel's. By our own rule, the glass's valence edge passes over one filled level for every 20 anions, which in oxides usually puts it 0.2 to 0.7 eV under the highest, and with nitrogen can put it further. Its conduction edge passes over up to as many empty levels that are spread over fewer than ten atoms.", "run_times": ["r²SCAN and HSE06 on the channel's crystal (4 atoms): 11 s on 16 vCPUs (Intel Xeon).", "melt, quench and vibrations of the glass with PET-MAD, 6 runs (136 atoms): 1,407 to 2,092 s each on 4 vCPUs (AMD EPYC, Intel Xeon).", "r²SCAN relaxation of the glass in the DFT code, 6 runs (136 atoms): 354 to 804 s each on 16 vCPUs (Intel Xeon).", "levels of the glass in the DFT code, once with HSE06 and twice with dielectric-dependent PBE0, 6 runs (136 atoms): 603 to 1,411 s each on 16 vCPUs (Intel Xeon).", "melt and quench of the insulator on the channel with PET-MAD, 10 runs (319 atoms): 986 to 1,556 s each on 16 vCPUs (AMD EPYC, Intel Xeon).", "r²SCAN relaxation of the stack in the DFT code, 10 runs (409 atoms): 447 to 1,388 s each on 16 vCPUs (Intel Xeon)."]}